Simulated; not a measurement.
{"formula": "Ba3SnO", "space_group": "Pm-3m", "property": "dilute substitutional solute", "of": {"solute": "La"}, "method": {"name": "r²SCAN+rVV10 supercell, relaxed in a fixed cell and corrected for its strain", "program": "dft", "known_error": "In pure non-magnetic metals, plain r²SCAN missed 22 measured heats of solution by 0.13 eV on average and up to 0.5, 32 changes of volume by 0.6 Å³ and up to 3.8, with transition metals' the worst, and 18 bindings with a vacancy by 0.07 eV and up to 0.2, and all three heats at saturation were 0.3 to 0.7 eV too high; no compound was checked."}, "notes": ["One atom of La took the place of one of Ba or Sn or O in a supercell of 50 atoms that repeats every 12.2 Å, and the atoms were relaxed in the fixed cell. Each of three unlike sites was calculated.", "Only the kinds of vacancy beside the solute were calculated, and the host's commonest may be another.", "The values leave out spin–orbit coupling."], "caution": "The crystal's structure or ground state is in some doubt; see the notes after the results.", "structure": {"cell": {"a": 5.436}, "sites": [["Ba", "3c", 0, 0.5, 0.5], ["Sn", "1a", 0, 0, 0], ["O", "1b", 0.5, 0.5, 0.5]], "relaxed_in": "r²SCAN+rVV10", "starting_structure": "a measured one from the Crystallography Open Database"}, "values": {"replaces": "Ba", "heat_of_solution_from_its_element_eV": -0.91, "chemical_potential_of_the_replaced_atom_for_that_heat_from_its_element_eV": -0.97, "heat_of_solution_at_saturation_eV": 0.39, "change_of_volume_Å3_per_solute_atom": -12.7, "strongest_binding_with_a_neighbouring_vacancy_that_is_not_rare_at_that_chemical_potential_eV": 0.54, "that_vacancy_is_of": "Ba"}, "ground_state": {"method": "r²SCAN+rVV10", "program": "dft", "energy_above_hull_meV_per_atom": 0, "magnetic_order": "none"}, "notes_on_the_results": {"notes": ["Its heat of solution on Ba is −0.91 eV, counted from double hcp La (space group P6_3/mmc), so dissolving it gives off heat. That is for the growth of the host that favours the solute most, with a chemical potential, counted from the element at 0 K, of −0.97 eV for Ba, in equilibrium with solid BaO from the Materials Project and solid BaSn from the Materials Project. The heat would be 2.54 eV on Sn and 4.16 eV on O, in the growth that favours each. So those differences needn't be site preferences. The La prefers the site of Ba to that of Sn by 5.39 eV where the host is grown poorest in Ba, the site of Ba to that of Sn by 2.48 eV where it is poorest in Sn, and the site of Ba to that of Sn by 2.83 eV where it is poorest in O. At saturation the heat on Ba is 0.39 eV, with chemical potentials, counted from the elements at 0 K, of −0.33 eV for La and 0.00 eV for Ba, in equilibrium with elemental Ba, solid Ba₂Sn from the Materials Project and solid La₂O₃ from the Materials Project. The higher the heat at saturation, the less dissolves.", "With the La on Ba, relaxing moves the nearest atoms: 2 O by 0.33 Å inwards. The La stays on the site, and as nearest neighbours has 2 O at 2.38 Å. By the cell's stress and the host's bulk modulus, each atom of La would shrink the crystal by 12.7 Å³, or 40% of a mean atom's volume. This state has no moments, and no run started with one on the solute.", "On Sn the La would change the volume by +9.3 Å³, and has 12 Ba at 3.76 to 4.08 Å. On O it would change the volume by +31.7 Å³, and has 6 Ba at 2.94 Å.", "Its binding energy with a vacancy of Ba at 3.84 Å is 0.54 eV, so they attract. There the La, which is on Ba, moves 0.36 Å towards the empty site. With other neighbours it is −0.14 eV for O at 2.72 Å. Each is counted from the solute and the vacancy in cells of their own, with every cell corrected for its strain. A lone vacancy takes 0.88 eV on Ba and 2.23 eV on O, in the growth for which the heat of solution is given. A kind that takes over 0.3 eV more than the cheapest is rare, and its binding doesn't count.", "No site between the atoms was calculated. Each cell was relaxed again after the La, or a lone vacancy's neighbour, had been pushed 0.3 Å off its place, so that no symmetry could hold it. That gained no more than 0.02 eV. A lower form may still have been missed. Zero-point motion and the entropy of vibrations are left out.", "The remaining notes are on the crystal's structure and ground state.", "The ground state's bands, in r²SCAN+rVV10, touch or overlap only slightly, and that functional can close a real gap."]}, "run_times": {"this_property": ["Choice of a supercell: 3 s on 16 vCPUs (AMD EPYC).", "r²SCAN+rVV10 single point (5 atoms, 1,000 k-points): 81 s on 4 vCPUs (Intel Xeon 6975P-C).", "r²SCAN+rVV10 single point, 9 runs: from 21 s (5 atoms, 1,000 k-points) to 3.6 min (49 atoms, 100 k-points) on 16 vCPUs (AMD EPYC), summing to 19 min.", "r²SCAN+rVV10 relaxation in a fixed cell, 20 runs (18 k-points): from 34 s (50 atoms, 4 steps) to 2.1 min (49 atoms, 9 steps) on 16 vCPUs (AMD EPYC), summing to 25 min.", "r²SCAN+rVV10 relaxation in a fixed cell (49 atoms, 18 k-points, 6 steps): 54 s on 16 vCPUs (AMD EPYC).", "Together these used 12 vCPU-hours.", "Its runs, timed or not, include those on the perfect crystal, but not any shared ones behind its elements' energies and its competing phases."]}}